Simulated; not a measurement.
{"formula": "Ca6Pd5Cu", "space_group": "Immm", "property": "relaxed structure and formation energy", "method": {"name": "r²SCAN", "program": "dft", "known_error": "On alloys and other crystals with few anions or none in our tests, it missed measured formation enthalpies by 0.05 eV per atom and volumes by 1.5% on average. Its competing phases and elements may have used any of our builds. Put on one zero, their energies agreed within 0.13 meV per atom in nine of ten, but about one magnetic run in fifty ended in another state."}, "notes": ["A learned potential took the relaxation's first steps, and DFT finished it. No distortion of lower symmetry was looked for, except any that an order of spins or orbitals brings, so the crystal may be unstable against one.", "The hull is built from a list of measured and predicted phases of these elements, in the same method. Most of those were relaxed by a learned potential and then loosely by DFT, which in a few left the potential's cell as it was.", "In our tests the cohesive energies of 22 transition metals missed by 0.4 eV per atom on average, and a compound carries its elements' errors in proportion.", "The states at the Fermi level are averaged over about 0.1 eV.", "A label such as Ca1 counts that element's sites, in the structure's order.", "The formation energy is relative to fcc Ca, fcc Pd (ferromagnetic in r²SCAN, unlike the real metal; the moments lower that metal by about 10 meV per Pd atom) and fcc Cu.", "Our list of phases has no other structure of this formula, so none was compared."], "structure": {"cell": {"a": 4.955, "b": 7.025, "c": 14.896}, "sites": [["Ca", "4g", 0, 0.2474, 0], ["Ca", "8l", 0, 0.2512, 0.3319], ["Pd", "2b", 0, 0.5, 0.5], ["Pd", "4i", 0, 0, 0.1662], ["Pd", "4j", 0.5, 0, 0.3353], ["Cu", "2c", 0.5, 0.5, 0]], "relaxed_in": "r²SCAN", "before_relaxation": {"source": "a calculated one from the Alexandria database", "space_group": "Immm", "cell": {"a": 5, "b": 7.116, "c": 15.022}, "sites": [["Ca", "4g", 0, 0.2471, 0], ["Ca", "8l", 0, 0.2514, 0.3317], ["Pd", "2b", 0, 0.5, 0.5], ["Pd", "4i", 0, 0, 0.1664], ["Pd", "4j", 0.5, 0, 0.3354], ["Cu", "2c", 0.5, 0.5, 0]]}}, "values": {"formation_energy_eV_per_atom": -0.561, "energy_above_hull_meV_per_atom": 48, "cohesive_energy_eV_per_atom": 3.64, "band_gap_eV": 0.0, "states_at_fermi_level_per_eV_per_atom": 0.26, "unenhanced_sommerfeld_coefficient_mJ_per_K2_per_mol_of_atoms": 0.62, "density_g_per_cm3": 5.36, "volume_Å3_per_atom": 21.6, "magnetic_order": "none", "dimensions_of_bonding": 3, "is_polar": false, "nearest_neighbours_Å": {"Ca–Pd": 3.02, "Ca–Cu": 3.05}, "neighbours": {"Ca1": "6 Pd (2 at 3.02 and 4 at 3.03 Å), 2 Cu at 3.05 Å and 6 Ca (1 at 3.48, 4 at 3.52 and 1 at 3.55 Å)", "Ca2": "7 Pd (3 at 3.03, 3 at 3.04 and 1 at 3.05 Å), 1 Cu at 3.06 Å and 6 Ca at 3.48 to 3.53 Å", "Pd1": "8 Ca (4 at 3.03 and 4 at 3.05 Å), 4 Pd at 3.50 Å and 2 Cu at 3.51 Å", "Pd2": "8 Ca (2 at 3.02 and 6 at 3.03 Å) and 6 Pd (2 at 3.50, 2 at 3.51 and 2 at 3.53 Å)", "Pd3": "8 Ca (2 at 3.03 and 6 at 3.04 Å), 2 Cu at 3.49 Å and 4 Pd (2 at 3.51 and 2 at 3.53 Å)", "Cu": "8 Ca (4 at 3.05 and 4 at 3.06 Å) and 6 Pd (4 at 3.49 and 2 at 3.51 Å)"}, "lowest_mixture_of_other_formulas": [{"formula": "Ca3Pd2", "space_group": "R-3", "share_of_atoms": 0.417, "formation_energy_eV_per_atom": -0.621, "structure_is_from": "the Materials Project"}, {"formula": "Ca2Pd2Cu", "space_group": "Immm", "share_of_atoms": 0.417, "formation_energy_eV_per_atom": -0.573, "structure_is_by_analogy": true}, {"formula": "CaPd", "space_group": "Cmcm", "share_of_atoms": 0.167, "formation_energy_eV_per_atom": -0.67, "structure_is_by_analogy": true}], "energy_above_that_mixture_meV_per_atom": 48}, "notes_on_the_results": {"notes": ["No lower state came from starting with parallel spins."]}, "run_times": {"relaxation_and_ground_state": ["The learned potential PET-MAD, first guess at the structure, which DFT may not use (12 atoms): 9 s on 4 vCPUs (Intel Xeon).", "r²SCAN single point, 4 runs (12 atoms): from 13 s (135 k-points, light settings) to 25 s (48 k-points, spin-polarised) on 4 vCPUs, summing to 79 s.", "r²SCAN single point (12 atoms, 360 k-points): 9 s on 16 vCPUs (AMD EPYC).", "r²SCAN relaxation, 2 runs (12 atoms, 4 steps): 12 s (144 k-points) and 14 s (360 k-points) on 16 vCPUs (AMD EPYC).", "r²SCAN single point with band energies (12 atoms, 200 k-points, bands at 162 k-points): 29 s on 16 vCPUs (AMD EPYC).", "Together these used 23 vCPU-minutes."]}}